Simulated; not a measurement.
{"molecule": "SnF2(NH2)", "what": "The cross section and rate for the ionisation of amidodifluorotin by electrons, with its polarisability, in the gas", "formula": "H2F2NSn", "ligands": {"NH2": "amido"}, "about": "Each species is calculated as one molecule in vacuum, in its lowest form found. Molecules are chosen to fill series, and some have never been made.", "series": ["The ions of MF2(NH2), in the gas", "The ions of Sn(NH2)X2, in the gas", "The ions of SnF2X, in the gas", "The ions of SnFₙ(NH2), in the gas", "The ions of SnF₃₋ₙ(NH2)ₙ, in the gas", "The ions of SnF2(NH2)ₙ, in the gas"], "method": {"structure": "The lowest form found of the neutral, a doublet, from starts that the learned potential OrbMol-v2 proposed. It was relaxed in ωB97X-D3(BJ), in PySCF.", "cross_section": "The binary-encounter-Bethe (BEB) model of Kim and Rudd (Phys. Rev. A 50, 3954), a formula with no fitted constant, on the binding and kinetic energies of Hartree–Fock orbitals from PySCF 2.15.1. Those are in def2-TZVP. The level with the largest share (93%) of the orbital that ωB97X-D3(BJ)'s ion lacks is moved to ωB97M-V's vertical ionisation energy, as is any that lies above that, and the others keep Hartree–Fock's energies, which are often too deep. The rates depend strongly on those levels, so they're rougher than the peak. It's the total over all the ions that a collision gives, but leaves out excitation followed by autoionisation. Orbitals of like energies are listed together. Atoms beyond Ne have that basis uncontracted, and SBKJC core potentials, after Huo and Kim (Chem. Phys. Lett. 319, 576). Ionisation from those cores is left out.", "on_G₀W₀'s_levels": "The same sum, on ωB97X-D3(BJ)'s orbitals in that basis, with their binding energies from PySCF's G₀W₀ (density-fitted, by analytic continuation), and with no level moved. Each estimates a band of the photoelectron spectrum, without spin–orbit coupling, though beyond about 20 eV a real band often breaks up into satellites. Levels that DFT puts deeper than 40 eV only keep DFT's energies, and are marked so. A level's make-up is Löwdin's, in the free atoms' orbitals. Each spin has levels of its own, which only roughly stand for the ion's multiplets.", "dipole_and_polarisability": "ωB97M-V without its VV10 term, in PySCF, with all electrons in x2c-TZVPPall and diffuse functions. The polarisability is the electronic part alone, from the dipole in small static fields."}, "checks_against_measurements": ["On 13 measured peak cross sections of main-group molecules (etchants, CO2 and halides of Si, Ga, Ge and Sn), BEB on Hartree–Fock's levels is off by a mean of 1.54 Å² (20.6%), and it misses the limits that were set beforehand (20% in values, 50% in their differences, and 85% of those with the right sign). Its mean signed error is -9.8%, and its largest is 3.71 Å². Its differences between related molecules are 38% off, and 10 of the 11 that are clearly not zero have the right sign. On those 13, BEB on G₀W₀'s levels is off by 22.7%, and misses the limits too. On 7 more (alcohols, oxides of nitrogen and C2H2), which are too few to judge, the two are off by 12.5% and 20.6%, or 16.1% and 19.5% with a rough value for SiMe4.", "The rates, and the cross sections away from the peak, aren't checked.", "On 240 measured photoelectron bands up to 20 eV, of 50 small closed-shell molecules with no metal (matched in order), G₀W₀ is off by a mean of 0.24 eV (1.6%) and at most 1.0 eV, which passes the limit of 3% that was set beforehand. On 58 measured first bands of closed shells, many with heavy atoms, G₀W₀ is off by a mean of 0.15 eV (1.3%) and at most 0.5 eV, which passes the limit of 3% that was set beforehand. Radicals' aren't checked.", "On 16 measured polarisabilities (of hydrides, halides, three metallocenes and OsO4), ωB97M-V is off by a mean of 0.31 Å³ (3.6%), which passes the limit of 6% that was set beforehand, as do its trends. It had no case like this one, so this counts as unchecked."], "vertical_ionisation_energy_eV": {"ωB97M-V": 9.67, "PBE0-D3(BJ)": 9.62, "r²SCAN-D4": 9.54, "B2GP-PLYP-D3(BJ)": 9.57, "CCSD(T)": 9.47}, "Hartree–Fock_orbitals_[binding_eV,kinetic_eV,electrons]": [[10.7, 30.2, 1, "moved to the ionisation energy"], [11.4, 34.5, 1], [13.6, 41.1, 1], [15.0, 52.7, 1], [15.7, 61.9, 1], [16.1, 82.8, 3], [16.5, 77.7, 4], [16.7, 76.9, 1], [17.0, 68.0, 1], [17.2, 77.1, 1], [18.5, 36.4, 2], [18.9, 54.5, 1], [19.7, 51.4, 1], [30.8, 47.7, 1], [32.0, 50.2, 1], [41.1, 104.2, 4], [424.3, 602.0, 2], [714.1, 1013.5, 4]], "BEB_cross_section_Å²": {"10 eV": 0.0237, "12 eV": 0.204, "15 eV": 0.591, "20 eV": 1.78, "30 eV": 4.13, "50 eV": 6.37, "70 eV": 7.14, "100 eV": 7.31, "200 eV": 6.26, "500 eV": 3.92, "1000 eV": 2.44}, "its_peak": {"eV": 92, "Å²": 7.32}, "BEB_rate_coefficient_for_Maxwellian_electrons_m³_per_s": {"kT = 2 eV": {"value": 1.1e-16, "with_the_methods'_highest_and_lowest_ionisation_energies": [1.1e-16, 1.2e-16]}, "kT = 3 eV": {"value": 9.4e-16, "with_the_methods'_highest_and_lowest_ionisation_energies": [9.4e-16, 9.9e-16]}, "kT = 5 eV": {"value": 6.8e-15, "with_the_methods'_highest_and_lowest_ionisation_energies": [6.8e-15, 7e-15]}, "kT = 10 eV": {"value": 4.1e-14, "with_the_methods'_highest_and_lowest_ionisation_energies": [4.1e-14, 4.1e-14]}}, "on_G₀W₀'s_levels": {"G₀W₀_levels_[binding_eV,kinetic_eV,electrons,make-up]": [[9.8, 37.5, 1, "32% Sn 5s, 28% N 2p"], [11.0, 39.5, 1, "72% N 2p"], [12.0, 43.6, 1, "71% N 2p"], [13.8, 73.7, 2, "73% F 2p, 22% N 2p"], [14.0, 84.4, 4, "99% F 2p"], [14.5, 74.7, 2, "89% F 2p"], [14.7, 61.9, 1, "62% F 2p, 23% N 2p"], [14.8, 76.9, 1, "91% F 2p"], [15.1, 59.0, 1, "52% F 2p, 31% N 2p"], [15.2, 77.9, 1, "90% F 2p"], [17.3, 36.3, 2, "64% N 2p, 32% H 1s"], [17.3, 46.9, 1, "44% F 2p, 28% Sn 5s"], [17.7, 44.0, 1, "40% F 2p, 33% Sn 5s"], [27.0, 49.0, 1, "61% N 2s, 28% H 1s"], [27.6, 50.2, 1, "63% N 2s, 27% H 1s"], [35.1, 104.8, 4, "92% F 2s"], [392.9, 601.5, 2, "100% N 1s", "DFT's"], [672.5, 1012.9, 4, "100% F 1s", "DFT's"]], "BEB_cross_section_Å²": {"10 eV": 0.0105, "12 eV": 0.188, "15 eV": 0.746, "20 eV": 2.46, "30 eV": 5.11, "50 eV": 7.58, "70 eV": 8.37, "100 eV": 8.49, "200 eV": 7.19, "500 eV": 4.47, "1000 eV": 2.77}, "its_peak": {"eV": 88, "Å²": 8.52}, "BEB_rate_coefficient_for_Maxwellian_electrons_m³_per_s": {"kT = 2 eV": 1.3e-16, "kT = 3 eV": 1.2e-15, "kT = 5 eV": 8.7e-15, "kT = 10 eV": 5e-14}, "agreement": "Its first level, at 9.82 eV, is 2% above ωB97M-V's vertical ionisation energy. Its peak is 16% above that on Hartree–Fock's levels, and its rate at kT = 3 eV is 25% above theirs."}, "in_ωB97M-V": {"dipole_moment_D": 4.6, "mean_polarisability_Å³": 7.73}, "atoms_in_ωB97X-D3(BJ)_Å": "Sn 0.000 0.000 0.000; F 1.218 -1.260 0.794; F 1.072 1.573 -0.281; N -1.249 0.504 1.525; H -1.782 -0.285 1.877; H -1.903 1.241 1.277", "run_times": ["ωB97X-D3(BJ) relaxations of a neutral species, with its vibrations, and its single points in four functionals and with spin–orbit coupling, and its ions at that structure, its Hartree–Fock orbitals and its dipole in small fields, in PySCF (6 atoms): 471 s on 4 vCPUs (AMD EPYC).", "ωB97X-D3(BJ) single points of a neutral and its cation, with the neutral's Hartree–Fock orbitals and G0W0 levels, in PySCF (6 atoms): 49 s on 4 vCPUs (Intel Xeon)."]}